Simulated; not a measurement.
{"title": "On amorphous HfF₄, one Hf atom takes 1 py", "sort": "ligand addition", "process": "A model of a step in thermal atomic layer etching. Materials and reagents are varied systematically, so this pair needn't be a known or workable etch.", "surface": "amorphous HfF₄. The reacting atom is one of the top Hf atoms, chosen for its low coordination. It starts with 6 F as neighbours, of which 2 F are terminal.", "notation": "Each energy is that of its equation's right side less the left, so it's negative where energy is released. What isn't in square brackets is a gas. py is pyridine.", "series": [{"series": "On fluorides and fluorinated surfaces, a metal atom takes 1 py", "what_changes": "the surface", "here": "amorphous HfF₄"}, {"series": "On surfaces of HfF₄, a metal atom takes 1 py", "what_changes": "the face or the site", "here": "amorphous HfF₄"}, {"series": "On amorphous HfF₄, one Hf atom takes 1 of a neutral base", "what_changes": "the ligand", "here": "py"}, {"series": "On amorphous HfF₄, one Hf atom takes one py after another", "what_changes": "their number", "here": 1}], "method": {"slab": "The slab is the lowest of 16 melts that were quenched within about 25 ps by the learned potential PET-MAD with D3(BJ). Both its sides were relaxed in r²SCAN+rVV10 before its lowest atoms were held. For this record DFT relaxed all but the 41 held atoms of the slab's 105 (Hf₂₁F₈₄), in a periodic cell of 11.80 by 11.80 Å at 90° (1.39 nm²) that is 30 Å high.", "dft": "Plane-wave PAW DFT in our DFT code, with a cutoff of 570 eV (around which the plane waves fade out), the Γ point alone, Gaussian smearing of 0.02 eV and a dipole correction. Each gas is one molecule in a box, at the same cutoff. Structures were converged on r²SCAN+rVV10's own forces, to 0.03 eV/Å unless a doubt says otherwise, by our optimiser, in which a learned potential only chooses the next point. Each energy is then a single point with a search for lower electronic states, magnetic ones included. The values in HSE06-D3(BJ), rev-vdW-DF2, RPBE and ωB97M-V are such single points on r²SCAN+rVV10's structures, and not those methods' own minima or saddles. RPBE has no dispersion term, so can put a state that dispersion binds, as it does a large adsorbed molecule, far too high.", "search": "Each changed surface was searched with the potential PET-MAD-S 1.6, learned from r²SCAN without spin, with D3(BJ) added, in 144 to 480 relaxations from random starts, short hot dynamics, ligands placed anew and hops of anions. Only forms in which every ligand is whole and bonded to the reacting atom, and no other metal atom has moved by over 1.6 Å, were counted. Those counts include a deeper search, from new starts and with more moves of anions, for the surface without its Hf atom and 4 F. Molecules' shapes and spins were searched with the learned potential OrbMol-v2. DFT relaxed the lowest one or few of each, and its own lowest is given. A lower form may exist."}, "known_errors": ["This sort of step hasn't been checked against measurements on surfaces.", "A search with twice the effort and another seed led DFT to a form of one of the changed surfaces over 0.1 eV lower in 11 of 46 repeated cases (by up to 1.33 eV). Those repeats were made without any deeper search. On halides, slabs with 1.5 to 2.1 times the atoms changed 12 cases' energies by 0.076 eV on average (2.1% of their mean size), and by at most 0.22. VASP, on the same structures and where it found the same total moments, changed 26 cases' energies by 0.035 eV on average (1.3% of their mean size), and by at most 0.18. A finer k-mesh changed 24 cases' energies by 0.007 eV on average (0.2% of their mean size), and by at most 0.08.", "With two or more ligands on the atom, one search alone can miss a far lower form. ", "Molecules and crystals passed our check of the changes between like cases, against measured or tabulated enthalpies, which include the vibrations that these energies lack. r²SCAN+rVV10's mean errors, with their shares of the enthalpies' mean size, were 0.17 eV (5%) for 19 sublimations of halides, 0.10 eV (9%) for 13 gaseous dimers and adducts, 0.31 eV (33%) for 9 gas reactions that each exchange two to four F for Cl (half of it from InF₃ alone) and 0.33 eV (35%) for 4 reactions that form gaseous acetylacetonates. In the first two groups its values mostly lie above the enthalpies. On r²SCAN+rVV10's structures the four shares were 4, 8, 50 and 52% in HSE06-D3(BJ); 11, 10, 39 and 46% in rev-vdW-DF2; 43, 42, 41 and 53% in RPBE; 4, 5, 35 and 24% in ωB97M-V.", "Energies are electronic ones, extrapolated to no smearing, with no zero-point, thermal or entropy terms and no spin–orbit coupling. They hold for this slab and coverage, and the slab's size wasn't varied for this case.", "These are differences between minima. No barrier was calculated, nor any decomposition of the ligands, and each gas is the one written molecule, though some would condense or form larger ones."], "doubts": ["An amorphous surface has many unlike sites, and this is one site of one small model."], "values": [{"quantity": "energy to take up the last ligand", "definition": "[the starting surface] + pyridine → [the surface with 1 py on its Hf atom]", "eV": {"r²SCAN+rVV10": -1.85, "HSE06-D3(BJ)": -1.77, "rev-vdW-DF2": -1.61, "RPBE": -0.75, "ωB97M-V": -1.84}, "agreement": "The 4 methods with dispersion agree on the sign, and span 0.24 eV, or 13% of r²SCAN+rVV10's value. RPBE, without dispersion, has the same sign as r²SCAN+rVV10."}, {"quantity": "energy for the atom to leave with its ligands", "definition": "[the surface with 1 py on its Hf atom] → [the surface without its Hf atom and 4 F] + HfF₄(py)", "eV": {"r²SCAN+rVV10": 3.65, "HSE06-D3(BJ)": 3.37, "rev-vdW-DF2": 2.78, "ωB97M-V": 3.71}}, {"quantity": "energy for the atom to leave as its plain halide", "definition": "[the starting surface] → [the surface without its Hf atom and 4 F] + HfF₄", "eV": {"r²SCAN+rVV10": 3.0, "HSE06-D3(BJ)": 2.72, "rev-vdW-DF2": 2.23, "ωB97M-V": 3.05}}, {"quantity": "energy of the whole removal from this site", "definition": "[the starting surface] + pyridine → [the surface without its Hf atom and 4 F] + HfF₄(py)", "eV": {"r²SCAN+rVV10": 1.8, "HSE06-D3(BJ)": 1.6, "rev-vdW-DF2": 1.17, "RPBE": 0.02, "ωB97M-V": 1.87}, "agreement": "The 4 methods with dispersion agree on the sign, and span 0.70 eV, or 39% of r²SCAN+rVV10's value."}], "states": {"about": "All of these are r²SCAN+rVV10's, unless a key names another method. An atom's number is its place in the cell, and a bonded neighbour is any atom within about 1.3 times the sum of the covalent radii. A slab's gap and edges are those of the whole thin slab at its k-points, surface states and underside included, so they aren't the material's own. Where a molecule has no bound empty level, its LUMO is a state of its box. The dipole is the whole cell's, and is positive where its positive end is on top. Numbers differ from state to state. Positions are those of the reacting atom, its ligands and their bonded neighbours, or of the atoms around a vacancy, with the vacuum along +z.", "each": [{"state": "the starting surface", "formula": "Hf₂₁F₈₄", "bonded_neighbours_Å": {"Hf101": "F58 1.88, F29 1.88, F81 2.06, F43 2.08, F40 2.08, F64 2.14"}, "bonds_that_tie_it_to_the_surface_Å": {"Hf101": [2.06, 2.08, 2.08, 2.14]}, "bader_charges_e": {"Hf101": 2.89}, "gap_eV": {"r²SCAN+rVV10": 6.51, "HSE06-D3(BJ)": 8.09}, "band_edges_from_the_vacuum_eV": {"r²SCAN+rVV10": {"highest_filled": -10.42, "lowest_empty": -3.9}, "HSE06-D3(BJ)": {"highest_filled": -11.54, "lowest_empty": -3.45}}, "dipole_e_Å": 0.31, "positions_Å": "F29 11.54 6.23 16.30; F40 10.16 8.56 15.70; F43 10.86 7.35 13.63; F58 8.60 5.91 16.45; F64 8.46 6.97 13.86; F81 10.44 4.86 14.20; Hf101 9.96 6.53 15.32"}, {"state": "the surface with 1 py on its Hf atom", "formula": "Hf₂₁C₅H₅NF₈₄", "other_starts_relaxed_by_dft_lie_higher_by_eV": [0.15, 0.16, 0.24], "bonded_neighbours_Å": {"Hf101": "F29 1.90, F58 1.91, F43 2.10, F64 2.13, F81 2.15, F40 2.21, N106 2.30"}, "bonds_that_tie_it_to_the_surface_Å": {"Hf101": [2.1, 2.13, 2.15, 2.21]}, "ligands'_bonds_to_metal_atoms_Å": ["py: N106–Hf101 2.30"], "rise_from_its_starting_place_Å": 0.01, "bader_charges_e": {"Hf101": 2.87, "N106": -1.37, "sum over the ligands": 0.16}, "gap_eV": {"r²SCAN+rVV10": 4.67, "HSE06-D3(BJ)": 5.47}, "band_edges_from_the_vacuum_eV": {"r²SCAN+rVV10": {"highest_filled": -7.37, "lowest_empty": -2.7}, "HSE06-D3(BJ)": {"highest_filled": -7.79, "lowest_empty": -2.32}}, "dipole_e_Å": 1.32, "positions_Å": "F29 11.24 6.14 16.51; F40 10.14 8.56 15.56; F43 10.95 7.17 13.75; F58 8.53 4.97 15.50; F64 8.48 7.14 13.81; F81 10.67 4.80 14.18; Hf101 9.78 6.40 15.32; N106 8.61 7.08 17.18; C107 9.19 7.88 18.09; C108 8.53 8.31 19.22; C109 7.22 7.90 19.43; C110 6.62 7.07 18.50; C111 7.35 6.67 17.39; H112 10.22 8.17 17.89; H113 9.05 8.95 19.93; H114 6.68 8.23 20.31; H115 5.60 6.73 18.60; H116 6.93 6.01 16.65"}, {"state": "pyridine", "formula": "C₅H₅N", "bader_charges_e": {"N1": -1.24}}, {"state": "the surface without its Hf atom and 4 F", "formula": "Hf₂₀F₈₀", "other_starts_relaxed_by_dft_lie_higher_by_eV": [0.06, 0.06, 0.12, 0.28], "bonded_neighbours_Å": {"F39": "Hf86 2.06, Hf93 2.19", "F60": "Hf91 1.89", "Hf86": "F40 1.87, F39 2.06, F75 2.07, F38 2.09, F29 2.10, F41 2.11, F4 2.19", "Hf85": "F17 2.03, F23 2.03, F69 2.04, F49 2.05, F10 2.07, F77 2.08, F63 2.14", "Hf91": "F60 1.89, F30 1.95, F72 2.06, F28 2.10, F66 2.12, F59 2.15, F26 2.18", "F54": "Hf88 1.89", "F77": "Hf85 2.08, Hf99 2.17", "Hf88": "F34 1.89, F54 1.89, F79 2.11, F19 2.13, F64 2.19, F72 2.19, F8 2.30"}, "gap_eV": {"r²SCAN+rVV10": 6.17, "HSE06-D3(BJ)": 7.77}, "dipole_e_Å": 0.2, "positions_Å": "F39 10.83 -3.71 14.05; F54 17.35 -6.09 15.37; F60 8.37 -4.95 13.74; F77 12.93 -8.37 13.70; Hf85 11.38 -7.84 12.42; Hf86 11.46 -1.85 14.67; Hf88 15.67 -5.58 14.66; Hf91 7.07 -4.49 12.45"}, {"state": "HfF₄(py)", "formula": "HfC₅H₅NF₄", "other_starts_relaxed_by_dft_lie_higher_by_eV": [0.0], "bonded_neighbours_Å": {"Hf1": "F4 1.90, F2 1.91, F3 1.91, F5 1.91, N6 2.40"}, "bader_charges_e": {"Hf1": 2.79, "F2": -0.72, "F3": -0.72, "F5": -0.72, "N6": -1.35}, "homo_lumo_gap_eV": {"r²SCAN+rVV10": 4.95, "HSE06-D3(BJ)": 5.74}, "positions_Å": "Hf1 7.69 11.34 7.00; F2 6.86 12.77 6.05; F3 6.42 9.96 6.58; F4 9.35 11.23 6.07; F5 7.75 12.17 8.72; N6 8.61 9.54 8.29; C7 8.48 8.27 7.87; C8 9.09 7.21 8.51; C9 9.86 7.47 9.64; C10 9.99 8.78 10.08; C11 9.35 9.78 9.38; H12 7.86 8.12 7.00; H13 8.96 6.21 8.14; H14 10.36 6.66 10.16; H15 10.58 9.02 10.95; H16 9.41 10.82 9.69"}, {"state": "HfF₄", "formula": "HfF₄", "bonded_neighbours_Å": {"Hf1": "F5 1.89, F2 1.89, F4 1.89, F3 1.89"}, "bader_charges_e": {"Hf1": 2.78, "F5": -0.69}}]}, "run_times": ["r²SCAN+rVV10 relaxation in our DFT code, with the learned potential PET-MAD choosing the steps, 15 runs (100 to 116 atoms): 50 to 157 s each on 16 vCPUs (AMD EPYC, Intel Xeon).", "r²SCAN+rVV10 single point in our DFT code, with a search for lower electronic states, 15 runs (100 to 116 atoms): 89 to 973 s each on 16 vCPUs (AMD EPYC, Intel Xeon).", "search for low forms with the learned potential PET-MAD and D3(BJ), 5 runs (100 to 116 atoms): 1,442 to 3,853 s each on 16 vCPUs (AMD EPYC, Intel Xeon).", "search for low forms with the learned potential PET-MAD and D3(BJ) (105 atoms): 1,984 s on 32 vCPUs (AMD EPYC).", "rev-vdW-DF2 single point in our DFT code, with a search for lower electronic states, 4 runs (100 to 116 atoms): 50 to 147 s each on 16 vCPUs (AMD EPYC, AMD EPYC 9755).", "RPBE single point in our DFT code, with a search for lower electronic states, 4 runs (100 to 116 atoms): 32 to 88 s each on 16 vCPUs (AMD EPYC, Intel Xeon).", "HSE06-D3(BJ) single point in our DFT code, with a search for lower electronic states (105 atoms): 20 s on one H200.", "ωB97M-V single point in our DFT code, with a search for lower electronic states (105 atoms): 47 s on one H200.", "HSE06-D3(BJ) single point in our DFT code, with a search for lower electronic states, 3 runs (100 to 116 atoms): 699 to 877 s each on 16 vCPUs (Intel Xeon).", "ωB97M-V single point in our DFT code, with a search for lower electronic states, 3 runs (100 to 116 atoms): 2,999 to 3,282 s each on 16 vCPUs (Intel Xeon).", "search for a molecule's low forms with the learned potential OrbMol-v2, 3 runs (5 to 16 atoms): 16 to 45 s each on 8 vCPUs (Intel Xeon).", "r²SCAN+rVV10 relaxation of a molecule in our DFT code, with the learned potential OrbMol-v2 choosing the steps, 4 runs (5 to 16 atoms): 21 to 208 s each on 16 vCPUs (AMD EPYC).", "r²SCAN+rVV10 single point of a molecule in our DFT code, with a search for lower electronic states, 2 runs (5 to 11 atoms): 57 to 74 s each on 8 vCPUs (AMD EPYC).", "rev-vdW-DF2 single point of a molecule in our DFT code, with a search for lower electronic states, 2 runs (5 to 11 atoms): 22 to 30 s each on 8 vCPUs (AMD EPYC).", "RPBE single point of a molecule in our DFT code, with a search for lower electronic states, 2 runs (5 to 11 atoms): 11 to 16 s each on 8 vCPUs (AMD EPYC).", "HSE06-D3(BJ) single point of a molecule in our DFT code, with a search for lower electronic states (11 atoms): 37 s on 8 vCPUs (AMD EPYC).", "ωB97M-V single point of a molecule in our DFT code, with a search for lower electronic states (11 atoms): 92 s on 8 vCPUs (AMD EPYC).", "r²SCAN+rVV10 single point of a molecule in our DFT code, with a search for lower electronic states, 2 runs (16 atoms): 130 to 175 s each on 16 vCPUs (AMD EPYC 9755, Intel Xeon).", "rev-vdW-DF2 single point of a molecule in our DFT code, with a search for lower electronic states (16 atoms): 71 s on 16 vCPUs (AMD EPYC 9755).", "RPBE single point of a molecule in our DFT code, with a search for lower electronic states (16 atoms): 45 s on 16 vCPUs (AMD EPYC 9755).", "HSE06-D3(BJ) single point of a molecule in our DFT code, with a search for lower electronic states (16 atoms): 81 s on 16 vCPUs (Intel Xeon).", "ωB97M-V single point of a molecule in our DFT code, with a search for lower electronic states (16 atoms): 221 s on 16 vCPUs (AMD EPYC).", "HSE06-D3(BJ) single point of a molecule in our DFT code, with a search for lower electronic states (5 atoms): 11 s on one H200.", "ωB97M-V single point of a molecule in our DFT code, with a search for lower electronic states (5 atoms): 17 s on one H100."]}